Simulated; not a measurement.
{"formula": "AgHg2PO4", "space_group": "Pbam", "property": "lattice thermal conductivity", "of": {"temperature_K": 600}, "method": {"name": "the phonons' Boltzmann equation with three-phonon, four-phonon and isotope scattering, and wave-like tunnelling between branches, on forces from r²SCAN", "program": "The DFT code, phono3py 4.13 and FourPhonon 1.3, with our own scripts for the force constants", "known_error": "In our tests near 300 K, some in PBEsol, crystals that were too anharmonic for this method or had imaginary modes came out at 0.3 to 4 times the measured value."}, "notes": ["Wavevectors q are in the reciprocal axes of the conventional cell.", "The values leave out spin–orbit coupling.", "The remaining notes are on the crystal's structure and ground state.", "r²SCAN puts Cu's and Ag's filled d levels too high, so such a compound's gap is typically 0.8 to 1.5 eV too narrow, and can close."], "caution": "Some of these results are doubtful; see the notes after them.", "structure": {"cell": {"a": 8.658, "b": 9.295, "c": 6.216}, "sites": [["Ag", "4g", 0.0292, 0.1492, 0], ["Hg", "8i", 0.247, 0.9687, 0.2119], ["P", "4h", 0.0429, 0.7147, 0.5], ["O", "4h", 0.119, 0.8653, 0.5], ["O", "4h", 0.1692, 0.595, 0.5], ["O", "8i", 0.0513, 0.301, 0.2912]], "relaxed_in": "r²SCAN", "starting_structure": "a measured one from the Crystallography Open Database"}, "values": {"conductivity_W_per_m_K": null}, "ground_state": {"method": "r²SCAN", "program": "dft", "energy_above_hull_meV_per_atom": 0, "magnetic_order": "none"}, "notes_on_the_results": {"notes": ["The conductivity isn't settled, since at 600 K the calculated widths of its phonons are on average 18.7% of their frequencies, counting none as over 100%, and we trust this perturbation theory only up to 8%. Without four-phonon scattering, whose calculated rates are unsure once they are so high, the mean width would be 11.5%. The fitted force constants give no imaginary phonon.", "The solution itself came to 0.55 W/(m K), as a mean over directions. That and the figures below may be far off, and count as no values. In our tests, crystals that were too anharmonic mostly came out at 0.4 to 0.9 times their measured conductivities, but CuI at 4 times. The force constants were fitted to the forces in 46 randomly displaced supercells, with Born charges found by perturbation theory with r²SCAN.", "By direction, the solution came to 0.50 W/(m K) along a, 0.47 along b and 0.67 along c.", "The heat capacity is 2.41 MJ/(m³ K). In displacements as large as classical thermal motion's, the cubic forces are 22% of the harmonic ones. The strongest bonds set that figure, which says little of a loosely held atom. Over all the modes, most of which carry little heat, the phonons' widths are on average 18.7% of their frequencies, and would be 11.5% without four-phonon scattering. Four-phonon collisions make 31% of the scattering of those that carry the heat.", "Half of the heat is carried by phonons below 39 cm⁻¹, and nine tenths below 512, in a spectrum that reaches 1064 and whose widest gap runs from 608 to 917. Half is carried by free paths of over 1.0 nm, in modes that hold 1.5% of the heat capacity. Half is carried by phonons that are faster than 1.3 km/s, and half by those that live longer than 0.88 ps. These medians follow whichever modes still carry the heat, so more scattering can raise them.", "By frequency, in steps of 100 cm⁻¹ from zero, the shares of the heat are 68, 8, 6, 4, 1, 7, 0, 0, 0 and 3%, with 3% above 1000. By branch, counted from the lowest at each wavevector, the first 6 carry 18, 16, 9, 1, 1 and 1%, and the other 90 together 55%.", "These are the 8 modes with the largest shares of the heat on this mesh of 175 wavevectors, each with its number of equivalent wavevectors, its frequency, speed and lifetime, and their joint share: branch 1 at q = (1/5, 1/5, 0), ×4, 14 cm⁻¹, 1.3 km/s, 15 ps, 4.2%; branch 2 at q = (1/5, 0, 0), ×2, 15 cm⁻¹, 1.8 km/s, 12 ps, 3.9%; branch 3 at q = (1/5, 0, 0), ×2, 23 cm⁻¹, 2.7 km/s, 4.5 ps, 3.2%; branch 2 at q = (0, 1/5, 1/7), ×4, 18 cm⁻¹, 1.6 km/s, 6.6 ps, 2.8%; branch 1 at q = (1/5, 0, 0), ×2, 13 cm⁻¹, 1.6 km/s, 9.9 ps, 2.5%; branch 3 at q = (0, 1/5, 0), ×2, 22 cm⁻¹, 2.7 km/s, 3.7 ps, 2.5%; branch 2 at q = (1/5, 0, 1/7), ×4, 20 cm⁻¹, 1.7 km/s, 5.2 ps, 2.4%; branch 1 at q = (1/5, 1/5, 1/7), ×8, 18 cm⁻¹, 1.4 km/s, 3.8 ps, 2.1%. The modes nearest Γ also stand for the longer waves that the mesh misses, so their shares, and those of the lowest frequencies, depend on the mesh. The four-phonon rates are sampled at random, so the lifetime and share of a mode that is scattered mostly that way can be far off.", "It would be 18% higher without four-phonon scattering, the same with one isotope of each element, and the same by relaxation times, which treat every collision as resisting the flow. Tunnelling between modes gives 67% of it, or 0.37 W/(m K), which is left out of the shares of the heat above. Our own correction for the longest sound waves, which phono3py's mesh samples poorly, gives 5% of the conductivity. In grains of 100 nm, whose walls scatter every phonon, it is 0.54 W/(m K), or 98% as much. That includes 0.37 W/(m K) of tunnelling, which was calculated again with the walls' scattering added to the modes' widths. Of the heat in those grains, tunnelling aside, half is carried below 41 cm⁻¹ and nine tenths below 516, and the lowest three branches carry 40%. With tunnelling, the conductivity within such a grain is 0.48 W/(m K) along a, 0.46 along b and 0.67 along c. Tunnelling isn't calculated again for the mean values without four-phonon scattering and with one isotope of each element, but is held at 0.37 W/(m K).", "By the fitted force constants, the lowest optical mode at Γ is 23 cm⁻¹, with 97% of its kinetic energy on Hg; and the lowest mode of the waves that double the cell, at q = (0, 1/2, 0), is 21 cm⁻¹, with 93% of its kinetic energy on Hg. Under 40 cm⁻¹ the fit can be off by tens of cm⁻¹, and can hide a weak instability. A mode can be low because its atoms are heavy, so these shares needn't show which atom is held most loosely.", "At 600 K its phonons are strongly damped. Heat then also shifts their frequencies, which is left out, and can change the value by a third or more.", "A separate calculation of its harmonic spectrum, by frozen waves, found no imaginary mode at its own wavevectors."]}, "run_times": {"this_property": ["Drawing of randomly displaced supercells: 2 s on 4 vCPUs (AMD EPYC).", "r²SCAN single point, 50 runs: from 24 s (128 atoms, 3 k-points) to 3.2 min (160 atoms, 9 k-points) on 16 vCPUs (Intel Xeon), summing to 55 min.", "r²SCAN DFPT permittivity and Born charges with their ground state (32 atoms, 36 k-points, further k-points of its own for the field's response): 4.0 min on 16 vCPUs (Intel Xeon).", "phono3py and FourPhonon, phonon Boltzmann transport with three-phonon scattering and randomly sampled four-phonon processes, after a fit of force constants to given forces (32 atoms, 175 three-phonon q-points): 11 min on 16 vCPUs (AMD EPYC).", "Together these used 19 vCPU-hours."]}}